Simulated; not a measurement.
{"material": "amorphous SiO₂/largely crystalline HfO₂ with an oxide layer of 50% Ce and 50% Cs, at 3.6×10¹⁴ cations/cm²", "family": "thinner and thicker dipole layers between amorphous silica and largely crystalline hafnia", "design": {"dopant": "Ce", "codopant": "Cs", "share": 50, "cations": 4}, "added_cations_1e14_per_cm2": {"Ce": 1.81, "Cs": 1.81}, "method": "Learned potentials made this structure. NEP89 quenched the two films, and PET-MAD relaxed them, and then, with every mass set to 25 u, melted the middle of the stack at 5000 K, held it at 3200 K for 4.5 ps, cooled it to 1400 K in 9 ps and then to 100 K, and relaxed it. r²SCAN at 500 eV (PAW, Γ point, dipole correction) then relaxed it for up to 12 steps, towards 0.12 eV/Å. Atoms tagged 0 stayed where the potentials put them, and those tagged 2 moved as one body. The undoped stacks' and crystalline oxides' values were calculated beforehand in the DFT code, with the same PAW files. A threshold shift is the vacuum step of a blank, which is the same stack with a layer of HfO₂, less this stack's. The blank's layer has as many cations as this one. What HSE06 adds to the blank is taken from a blank with eight. No cell was tested for whether bonds still join the silica to the hafnia.", "check_against_measurements": "At this dose the method failed its check. With La, Al and Y, mean shifts from the blank were 0.165 V off, where predicting no shift gives 0.166, though the three came out in the measured order. From the stack with no layer, which wasn't the check's zero, they were 0.05 V off. The measured values were interpolated or scaled from other doses, and the other elements and quantities are unchecked at this one. No measured shift was compared for Ce. No measured shift was compared for Cs.", "limits": "There is no silicon channel, gate metal or fixed charge, and the layer was put at the interface by hand. The potentials have no explicit long-range electrostatics. PET-MAD's energies favour large dipoles more than r²SCAN's do, so it probably exaggerates differences between layers. The slab's free faces can set its gap. The melt's height is fixed by an assumed volume for each oxide, which the added thickness mostly repeats.", "note": "This is one small glass. Its step scatters from glass to glass by 0.6 to 1.2 V, depending on the layer, so only the mean of many is a prediction. A state's shares are as the DFT code divides it among the atoms, and another division would give other shares.", "zero_of_the_shifts": "The blank only adds HfO₂ to HfO₂, which should shift nothing, yet its vacuum step lies 0.21 ± 0.05 V from that of the stack with no layer, for an unknown cause. So the zero of these shifts is unsure by about that much, and those from the blank were mostly more negative than the measured ones.", "threshold_shift_of_all_cells_V": {"mean": -0.886, "standard_error": 0.075, "cells": 119, "mean_from_the_stack_with_no_layer": -0.658}, "r2SCAN": {"vacuum_step_hafnia_less_silica_eV": -0.702, "slab_gap_eV": 1.505, "highest_filled_state_shares": {"Si": 0.0, "O": 0.9, "Hf": 0.05, "Ce": 0.05, "Cs": 0.0}, "lowest_empty_state_shares": {"Si": 0.0, "O": 0.04, "Hf": 0.0, "Ce": 0.96, "Cs": 0.0}, "threshold_shift_V": -0.885, "largest_force_left_eV_per_angstrom": 0.969, "dopants": {"Ce": {"effective_coordination_number": 4.84, "oxygen_bond_angstrom": 2.233, "share_of_its_oxygens_on_Si": 0.4, "share_of_its_oxygens_on_Hf": 0.7}, "Cs": {"effective_coordination_number": 6.12, "oxygen_bond_angstrom": 3.121, "share_of_its_oxygens_on_Si": 0.54, "share_of_its_oxygens_on_Hf": 0.46}}, "Si_O_Si_bridges": 46, "oxygens_on_one_Si": 4, "O_O_bonds": 0}, "structure_from_the_learned_potentials": {"cell_angstrom": [10.5, 10.5, 28.0], "elements": "Si Si Si Si O Si O O O O O O O O Si O Si O O O O Si Si O Si O Si Si O Si O Si O O Si O O Si Si O Si O O O Si O Si O O O O O O O O Si O O O Si O O O O O O Si O O O Si O O O O Hf Hf Hf O O Hf O Hf O Hf O O Hf O O Hf Hf O O Hf Hf O O Hf Hf O O O O Hf O O Hf O Hf O O Hf O O O O O O O Hf O O O O Hf Hf O O O O O Hf Hf O O O O O O O O Hf Hf Ce Cs O Ce O O O Cs O", "tags": "101101010100101010011001100100000010100100011100110111110010110101011110122222222111122111122121111111221112212121212212111211212211122212122222111111111", "positions_angstrom": [[5.176, 9.98, 11.563], [0.029, 0.477, 6.116], [3.965, 2.142, 11.821], [1.868, 2.292, 9.8], [0.359, 4.674, 5.477], [9.336, 2.571, 10.916], [9.82, 3.483, 7.499], [8.568, 1.206, 11.442], [0.684, 6.24, 7.687], [6.772, 9.709, 11.761], [0.181, 1.954, 5.465], [3.672, 9.9, 7.768], [10.238, 7.518, 9.993], [10.15, 7.222, 5.488], [4.267, 3.903, 9.419], [7.643, 7.976, 5.566], [10.328, 6.164, 9.085], [6.54, 6.491, 7.364], [8.519, 3.264, 5.196], [4.866, 10.263, 10.01], [1.451, 8.753, 11.866], [5.299, 6.483, 8.376], [2.772, 0.63, 7.167], [3.69, 2.91, 13.227], [8.209, 10.169, 11.11], [7.267, 3.893, 7.418], [9.726, 9.904, 8.637], [2.544, 3.966, 13.789], [4.418, 3.445, 7.868], [9.18, 8.419, 5.993], [9.658, 9.838, 5.317], [4.358, 3.107, 6.297], [4.987, 6.878, 5.285], [2.139, 1.494, 8.395], [1.214, 5.577, 11.667], [1.559, 10.446, 6.325], [1.682, 4.196, 12.388], [0.732, 6.16, 6.057], [6.57, 6.749, 5.776], [5.317, 7.99, 8.957], [3.713, 6.039, 5.948], [9.44, 8.628, 7.612], [3.912, 6.239, 7.552], [4.816, 3.009, 10.701], [4.192, 9.142, 9.058], [2.598, 6.498, 11.539], [8.556, 4.02, 8.373], [9.779, 0.637, 7.561], [4.84, 0.852, 12.346], [0.149, 6.209, 12.7], [2.232, 6.563, 5.555], [0.302, 2.321, 10.222], [5.124, 5.317, 9.522], [9.337, 9.216, 11.806], [8.394, 3.18, 9.733], [0.132, 8.783, 10.927], [7.074, 5.351, 5.125], [8.817, 5.601, 8.696], [9.341, 3.469, 12.242], [9.993, 3.36, 5.888], [0.574, 5.228, 10.198], [2.647, 1.577, 11.056], [3.708, 4.437, 5.6], [0.412, 9.89, 9.725], [3.584, 1.677, 6.208], [3.217, 5.316, 14.342], [7.146, 3.866, 5.794], [2.641, 3.742, 9.624], [2.93, 8.43, 9.775], [8.326, 9.986, 9.505], [2.842, 8.082, 11.348], [5.812, 2.971, 5.564], [7.869, 2.741, 18.684], [0.772, 6.643, 22.822], [7.776, 6.642, 22.815], [4.276, 0.024, 21.344], [6.025, 2.688, 22.445], [7.775, 0.026, 21.346], [6.025, 4.159, 21.052], [9.527, 6.687, 20.859], [9.524, 2.688, 22.451], [6.272, 8.213, 17.126], [4.406, 9.413, 17.364], [0.852, 2.819, 18.676], [0.68, 9.603, 17.133], [6.026, 6.686, 20.859], [9.526, 4.159, 21.061], [4.36, 4.107, 17.574], [0.756, 0.263, 19.097], [7.728, 7.977, 19.184], [7.831, 9.394, 17.771], [7.776, 5.273, 21.342], [7.771, 3.836, 22.872], [7.701, 5.466, 19.145], [0.775, 5.275, 21.347], [7.804, 4.216, 17.21], [0.789, 5.818, 19.27], [6.088, 0.182, 17.194], [0.941, 3.953, 16.863], [2.575, 1.536, 18.661], [4.334, 2.75, 19.04], [9.685, 2.873, 16.722], [2.522, 1.439, 20.862], [2.524, 9.412, 21.061], [9.627, 1.702, 18.555], [1.707, 7.961, 17.653], [0.524, 5.647, 15.527], [0.773, 0.026, 21.347], [6.027, 1.436, 20.862], [6.06, 6.834, 18.684], [2.521, 6.69, 20.864], [9.544, 5.23, 17.454], [4.275, 5.274, 21.343], [4.335, 5.442, 19.202], [4.277, 6.64, 22.817], [2.767, 2.887, 17.056], [9.524, 9.41, 21.056], [4.276, 3.833, 22.87], [2.596, 0.066, 17.21], [6.026, 9.408, 21.055], [6.06, 1.609, 18.679], [7.755, 0.264, 19.236], [5.959, 2.928, 17.031], [0.774, 1.393, 22.822], [3.812, 8.319, 15.765], [9.432, 6.667, 18.775], [2.525, 2.688, 22.447], [6.024, 5.446, 17.167], [7.774, 9.084, 22.872], [0.772, 9.086, 22.873], [4.258, 7.962, 18.745], [9.382, 0.237, 17.128], [2.601, 6.651, 18.788], [2.524, 7.938, 22.449], [4.276, 9.083, 22.871], [0.775, 3.836, 22.875], [0.924, 8.934, 15.311], [7.775, 1.393, 22.821], [2.672, 5.433, 17.168], [4.274, 1.391, 22.816], [2.525, 4.16, 21.058], [9.524, 1.439, 20.865], [6.025, 7.936, 22.445], [9.524, 7.937, 22.445], [2.082, 7.162, 15.335], [6.016, 6.803, 14.336], [1.387, 3.368, 14.805], [9.828, 4.559, 14.047], [4.318, 0.236, 19.153], [8.015, 4.486, 15.142], [4.211, 8.712, 12.045], [6.961, 1.571, 14.505], [9.579, 8.251, 17.522]]}, "structure_after_r2SCAN": {"cell_angstrom": [10.5, 10.5, 28.0], "elements": "Si Si Si Si O Si O O O O O O O O Si O Si O O O O Si Si O Si O Si Si O Si O Si O O Si O O Si Si O Si O O O Si O Si O O O O O O O O Si O O O Si O O O O O O Si O O O Si O O O O Hf Hf Hf O O Hf O Hf O Hf O O Hf O O Hf Hf O O Hf Hf O O Hf Hf O O O O Hf O O Hf O Hf O O Hf O O O O O O O Hf O O O O Hf Hf O O O O O Hf Hf O O O O O O O O Hf Hf Ce Cs O Ce O O O Cs O", "tags": "101101010100101010011001100100000010100100011100110111110010110101011110122222222111122111122121111111221112212121212212111211212211122212122222111111111", "positions_angstrom": [[5.261, 9.942, 11.54], [0.029, 0.477, 6.116], [4.106, 2.092, 11.717], [1.921, 2.287, 9.811], [0.359, 4.674, 5.477], [9.426, 2.623, 10.955], [9.82, 3.483, 7.499], [8.641, 1.233, 11.433], [0.684, 6.24, 7.687], [6.856, 9.684, 11.754], [0.181, 1.954, 5.465], [3.672, 9.9, 7.768], [10.272, 7.513, 9.99], [10.15, 7.222, 5.488], [4.317, 3.891, 9.407], [7.643, 7.976, 5.566], [10.329, 6.162, 9.08], [6.54, 6.491, 7.364], [8.519, 3.264, 5.196], [4.961, 10.257, 9.985], [1.511, 8.786, 11.826], [5.299, 6.483, 8.376], [2.772, 0.63, 7.167], [3.967, 2.983, 13.048], [8.273, 10.199, 11.11], [7.267, 3.893, 7.418], [9.726, 9.904, 8.637], [2.929, 4.106, 13.602], [4.418, 3.445, 7.868], [9.18, 8.419, 5.993], [9.658, 9.838, 5.317], [4.358, 3.107, 6.297], [4.987, 6.878, 5.285], [2.139, 1.494, 8.395], [1.273, 5.578, 11.589], [1.559, 10.446, 6.325], [1.839, 4.256, 12.345], [0.732, 6.16, 6.057], [6.57, 6.749, 5.776], [5.336, 7.988, 8.941], [3.713, 6.039, 5.948], [9.44, 8.628, 7.612], [3.912, 6.239, 7.552], [4.951, 2.91, 10.562], [4.238, 9.162, 9.046], [2.63, 6.518, 11.426], [8.556, 4.02, 8.373], [9.779, 0.637, 7.561], [4.924, 0.81, 12.304], [0.198, 6.204, 12.605], [2.232, 6.563, 5.555], [0.364, 2.311, 10.218], [5.16, 5.312, 9.516], [9.414, 9.245, 11.778], [8.455, 3.21, 9.759], [0.196, 8.794, 10.893], [7.074, 5.351, 5.125], [8.817, 5.601, 8.696], [9.535, 3.478, 12.279], [9.993, 3.36, 5.888], [0.607, 5.194, 10.139], [2.731, 1.556, 11.037], [3.708, 4.437, 5.6], [0.444, 9.887, 9.682], [3.584, 1.677, 6.208], [3.704, 5.458, 13.944], [7.146, 3.866, 5.794], [2.7, 3.739, 9.655], [2.955, 8.474, 9.733], [8.343, 10.002, 9.504], [2.883, 8.099, 11.295], [5.812, 2.971, 5.564], [8.624, 2.901, 18.474], [1.591, 6.771, 22.446], [8.595, 6.77, 22.439], [5.094, 0.152, 20.968], [6.843, 2.816, 22.069], [8.594, 0.154, 20.97], [6.844, 4.287, 20.676], [10.346, 6.815, 20.483], [10.343, 2.816, 22.075], [7.095, 8.429, 16.768], [5.243, 9.595, 16.967], [1.709, 2.95, 18.422], [1.515, 9.899, 16.763], [6.845, 6.814, 20.483], [10.344, 4.287, 20.685], [5.174, 4.297, 17.313], [1.586, 0.436, 18.752], [8.556, 8.159, 18.772], [8.663, 9.63, 17.378], [8.594, 5.401, 20.966], [8.59, 3.964, 22.496], [8.532, 5.596, 18.818], [1.594, 5.403, 20.971], [8.496, 4.379, 17.001], [1.538, 5.818, 18.604], [6.904, 0.397, 16.808], [1.868, 4.309, 16.794], [3.402, 1.692, 18.33], [5.132, 2.906, 18.759], [10.408, 3.511, 16.703], [3.34, 1.567, 20.486], [3.343, 9.54, 20.685], [10.423, 1.945, 18.302], [2.508, 8.255, 17.408], [1.338, 5.9, 15.481], [1.592, 0.154, 20.972], [6.846, 1.564, 20.486], [6.869, 7.036, 18.326], [3.34, 6.818, 20.488], [9.658, 6.055, 16.602], [5.094, 5.402, 20.967], [5.136, 5.629, 18.887], [5.095, 6.768, 22.441], [3.59, 3.124, 16.763], [10.343, 9.538, 20.68], [5.094, 3.961, 22.494], [3.442, 0.31, 16.82], [6.844, 9.536, 20.679], [6.851, 1.76, 18.362], [8.569, 0.415, 18.872], [6.747, 3.119, 16.777], [1.593, 1.521, 22.446], [4.635, 8.512, 15.433], [10.187, 6.916, 18.287], [3.344, 2.816, 22.072], [6.74, 5.652, 16.852], [8.592, 9.212, 22.496], [1.59, 9.214, 22.497], [5.087, 8.129, 18.359], [10.232, 0.602, 16.774], [3.42, 6.894, 18.431], [3.342, 8.066, 22.073], [5.094, 9.211, 22.495], [1.594, 3.964, 22.499], [1.714, 9.129, 14.977], [8.594, 1.521, 22.445], [3.613, 5.693, 16.816], [5.093, 1.519, 22.44], [3.344, 4.288, 20.682], [10.343, 1.567, 20.489], [6.844, 8.064, 22.069], [10.343, 8.065, 22.069], [2.86, 7.349, 15.05], [6.816, 6.896, 14.089], [1.911, 3.54, 14.748], [10.331, 4.595, 14.159], [5.141, 0.37, 18.787], [8.462, 4.337, 14.88], [4.27, 8.687, 11.986], [7.017, 1.931, 14.122], [10.45, 8.617, 17.246]]}, "run_times": ["melt and quench of 2 cells with the learned potential PET-MAD, 64 runs (153 atoms): 3,071 to 5,132 s each on 4 vCPUs (AMD EPYC, Intel Xeon).", "r²SCAN relaxation, 125 runs (153 atoms): 310 to 4,930 s each on 16 vCPUs (AMD EPYC, Intel Xeon).", "HSE06 single point, 4 runs (153 atoms): 398 to 984 s each on 16 vCPUs (AMD EPYC, Intel Xeon).", "r²SCAN relaxation, with no result as it passed its time limit: 21,604 s on 16 vCPUs (AMD EPYC)."]}